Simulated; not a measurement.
{"formula": "Hf2ON2", "space_group": "I4/mmm", "property": "Raman spectrum", "method": {"name": "harmonic modes at Γ, from force constants, Born charges and Raman tensors by perturbation theory in r²SCAN, with Placzek's formula for a powder's areas at 532 nm and 300 K, off resonance", "program": "The DFT code, with our own scripts for the modes, their symmetries and their areas", "known_error": "In our tests on 40 insulators, half of 110 measured Raman lines were met within 1.4%, and nine in ten within 7%; the line of largest area was the one that is measured strongest in 8 of 10 crystals (whose spectra we took from memory), and no efficiency was set against a measured one."}, "notes": ["Strongest means of largest area. Widths aren't calculated, and a narrow line may stand taller.", "The values leave out spin–orbit coupling.", "The remaining notes are on the crystal's structure and ground state.", "The gap in r²SCAN is typically 20 to 30% too narrow, by our tests."], "caution": "Some of these results are doubtful; see the notes after them.", "structure": {"cell": {"a": 3.991, "c": 10.852}, "sites": [["Hf", "4e", 0, 0, 0.179], ["O", "2a", 0, 0, 0], ["N", "4d", 0, 0.5, 0.25]], "relaxed_in": "r²SCAN", "starting_structure": "a calculated one from the Open Quantum Materials Database"}, "values": {"lines_allowed_by_symmetry": 4, "strongest_line_cm-1": 670, "strongest_line_percent_of_area": 41, "strongest_line_efficiency_1e-9_per_cm_per_sr": 270, "total_efficiency_1e-9_per_cm_per_sr": 660, "lines": [{"frequency_cm-1": 170, "symmetry": "Eg", "area_percent_of_strongest": 68, "kinetic_energy_and_motion": "Hf 100%"}, {"frequency_cm-1": 263, "symmetry": "A1g", "area_percent_of_strongest": 9, "kinetic_energy_and_motion": "Hf 100%"}, {"frequency_cm-1": 388, "symmetry": "B1g", "area_percent_of_strongest": 64, "kinetic_energy_and_motion": "N 100%"}, {"frequency_cm-1": 670, "symmetry": "Eg", "area_percent_of_strongest": 100, "kinetic_energy_and_motion": "N 100%"}], "optical_modes_by_where_symmetry_allows_them": {"Raman": "A1g + B1g + 2Eg", "infrared": "2A2u + 2Eu"}, "mean_electronic_permittivity": 4.94}, "ground_state": {"method": "r²SCAN", "program": "dft", "energy_above_hull_meV_per_atom": 46, "magnetic_order": "none"}, "notes_on_the_results": {"notes": ["The line at 170 cm⁻¹ is 68% as strong as the strongest, so the calculation's error could make them change places.", "With a least direct gap of only 2.67 eV in r²SCAN, the Raman strengths are rough, and in our test a gap of 1.2 eV gave ZnO the wrong strongest line. They grow fast as a gap narrows, so any error in the gap shows in them, and a laser of 2.33 eV that is near the real gap, or above it, gives other strengths, by resonance.", "A separate calculation of its harmonic spectrum, by frozen waves, found no imaginary mode at its own wavevectors.", "The remaining notes are on the crystal's structure and ground state.", "The crystal's relaxation began in space group C2/m with 5 atoms in the primitive cell, and ended within 0.03 Å of the higher symmetry of space group I4/mmm.", "The crystal lies 46 meV per atom above another structure of this formula, one from the Materials Project in space group P1."]}, "run_times": {"this_property": ["r²SCAN DFPT Γ-point phonons, permittivity and Born charges with their ground state (5 atoms, 192 k-points, 768-point k-mesh for the field's response in a reduced basis, 2,160-point k-mesh for the sum of the electric susceptibility): 2.3 min on 16 vCPUs (AMD EPYC).", "r²SCAN DFPT Raman tensors and χ⁽²⁾ with their ground state (5 atoms, 6×6×6 k-mesh, 640-point non-uniform k-mesh for the field's response in a reduced basis): 11 min on 16 vCPUs (AMD EPYC).", "Together these used 3.6 vCPU-hours."]}}